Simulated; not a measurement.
{"formula": "Pb2ZrTiO6", "space_group": "R3m", "property": "point defect", "of": {"defect": "La on Pb's site", "site": ["Pb", "3a", 0, 0, 0.4975]}, "method": {"name": "DD-RSH-CAM supercell at one k-point, with the atoms relaxed from where r²SCAN left them after a search in PBEsol, and corrected for its size, with r²SCAN's changes of energy in a larger supercell of 130 atoms", "program": "VASP 6.6.1, with our DFT code for the band gap and the permittivities, and pydefect 0.10.1 for the correction", "known_error": "Seventeen donors' levels were 0.19 eV from measured ones on average, but the six deeper than 0.1 eV were 0.4 off and the worst 1.7; those tests had no larger supercell and no relaxation in the hybrid. This method failed a later check on impurities of many sorts, though it would have passed without the cases in Ge. It missed 6 of 24 measured levels, and we allowed at most a fifth. With each missed one put at a band edge, it was off by 19% of the gap on average, and a guess of mid-gap by 28%. That leaves out 82 more, which it hadn't settled or hadn't been run for. Of the 17 in hosts other than Ge it missed 3, and was off by 14%, against that guess's 25%."}, "notes": ["Only the nearest neighbours are listed, so longer bonds may be left out. An element's sites are numbered in the order in which the structure lists them.", "The remaining notes are on the crystal's structure and ground state.", "In a wide-gap oxide of Ti, V, Nb, Ta, Mo or W, the gap in r²SCAN is typically 0 to 15% below the measured edge of absorption, by our tests."], "caution": "Some of these results are doubtful; see the notes after them.", "values": {"host_band_gap_eV": 4.36, "stable_charges": [1, 0], "further_charges_may_be_stable": true, "transition_levels": [{"charges": "+1/0", "above_valence_band_eV": 3.12, "below_conduction_band_eV": 1.24}], "capture_of_a_carrier": {"charge_before": 0, "captures": "hole", "zero_phonon_line_eV": 3.12, "relaxation_energy_eV": 0.81, "mean_phonon_energy_meV": 82, "huang_rhys_factor": 9.8, "classical_barrier_to_nonradiative_capture_eV": 1.66, "emission_peak_if_radiative_eV": 2.31, "emission_width_at_300_K_eV": 0.63}}, "structure": {"cell": {"a": 5.735, "c": 14.245}, "sites": [["Pb", "3a", 0, 0, 0], ["Pb", "3a", 0, 0, 0.4975], ["Zr", "3a", 0, 0, 0.7296], ["Ti", "3a", 0, 0, 0.2297], ["O", "9b", 0.1667, 0.8333, 0.2936], ["O", "9b", 0.1768, 0.8232, 0.7987]], "relaxed_in": "r²SCAN", "starting_structure": "a calculated one from the Materials Project"}, "ground_state": {"method": "r²SCAN", "program": "our DFT code", "energy_above_hull_meV_per_atom": 31, "magnetic_order": "none"}, "notes_on_the_results": {"notes": ["Charges from +1 to −1 were calculated, in a supercell of 60 atoms whose images lie 10.0 Å apart. There, at one mean-value k-point, away from Γ, VASP relaxed 20 defect structures with PBEsol, and then, with r²SCAN, the best at each charge that the defect held. A relaxation stops, often at its first step in the second functional, once it is predicted to gain under 4 meV more in the first or 8 meV in the second, and that gain is counted. One that runs out of steps may have up to 50 meV left. The size correction (after Kumagai and Oba) uses a static permittivity of 30 to 171 by axis. Each of two sites of Pb had its own search through the charges. The numbers here are for the site Pb2, on which the defect costs least in PBEsol at a charge of +1.", "VASP then relaxed the perfect cell and two of the defect's structures in DD-RSH-CAM, on the same lattice. The perfect cell's atoms moved by up to 0.05 Å, which gained 0.11 eV, and the defect's structures were given the same moves beforehand. The valence-band top is the perfect cell's highest level, moved by r²SCAN's step from its k-point to the true top. The gap of 4.36 eV is DD-RSH-CAM's by our DFT code on r²SCAN's structure, less the 0.01 eV by which relaxing narrowed it at the cell's k-point. These values leave out spin–orbit coupling, which narrows the ground state's gap by 0.04 eV. DD-RSH-CAM's share of exact exchange falls from 100% at short range to 16% at long range, which is the inverse of the crystal's electronic permittivity, and is half way between at 0.3 Å. Where a band edge is made of d levels whose shell isn't full, DD-RSH-CAM's gap can be far too wide: by 1 to 3 eV in the monoxides from MnO to NiO (Liu et al., 2020, J. Phys.: Condens. Matter 32, 015502). In our tests it is 0.7 eV too wide in TiO₂, whose shell is empty, and in LiCoO₂, whose cobalt has no moment, it is 6.5 eV where HSE06 gives 4.2.", "With r²SCAN, VASP also relaxed the states that are stable or nearly so in a larger supercell, of 130 atoms whose images lie 12.8 Å apart, and corrected them likewise. That changed their energies by −0.05 eV at +1. DD-RSH-CAM wasn't run in that cell, and its energies at those charges are given the same changes.", "As the Fermi level rises through the gap, the defect's charge goes from +1 to 0. (+1/0) lies 3.12 eV above the valence-band top and 1.24 eV below the conduction-band bottom. No negative state was found to be stable in the gap.", "Counting from the valence-band top, the study from r²SCAN's energies, in HSE06's gap of 3.9 eV, has (+1/0) not settled.", "At a charge of +1, it has 9 O at 2.49 to 2.82 Å, where Pb had 9 O at 2.42 to 2.92 Å. At a charge of 0, with one unpaired electron and 96% of the atoms' spin on one Ti, it has 9 O at 2.48 to 2.86 Å, where Pb had 9 O at 2.42 to 2.92 Å.", "The defect's own relaxation in DD-RSH-CAM gained 0.02 eV at +1 and 0.72 eV at 0.", "At a charge of 0 the defect can capture a hole from the valence-band top, which frees 3.12 eV. The atoms then move, by 2.3 amu^½ Å in mass-weighted distance, and give 0.81 eV to phonons, so the emission peaks at 2.31 eV. Of that relaxation, 0.07 eV is the correction for the cell's size, mostly for the ions' polarisation beyond it. The motion and its forces are only those within the cell. By the forces that set off that motion, the phonons' mean energy is 82 meV, and so the Huang–Rhys factor is 9.8. That makes the band 0.61 eV wide at half its height in the cold, and 0.63 eV at 300 K. The two states' parabolas cross 1.7 eV up, which is the classical barrier to capture without light. Any error in DD-RSH-CAM's gap passes into these energies. Stiff modes rule the phonons' mean energy, so the Huang–Rhys factor is a lower bound. This hybrid's light wasn't checked against measurement.", "Where La has a partly filled d or f shell, its levels are less sure, since its starting structures and spins come from semilocal functionals, and a hybrid too can misplace such a shell. Not every starting structure settled in the search for a distortion that traps an electron at a charge of +1, so a lower state at a charge of 0 may have been missed. At a charge of −1 the extra electrons spread widely from each of the search's usual starting structures that settled in PBEsol, whose conduction band lies too low. So four distorted starting structures were relaxed again at a k-point where that band lies 0.11 eV higher. None gave a settled structure with those electrons localised in the gap. A DX centre isn't ruled out.", "The levels on the other site are only for information, and are from r²SCAN's energies in the first supercell, counted from HSE06's valence-band top. On Pb1 it costs 0.01 eV less in mid-gap, and has (+1/0) at 3.43 eV.", "The functionals r²SCAN, HSE06 and DD-RSH-CAM agree that this defect can turn positive (a donor level), and that it is stable at a charge of +1 and 0. A level counts here however deep it is, and needn't dope the crystal. Further charges may be stable in each. The one level that can be compared is (+1/0): HSE06 and DD-RSH-CAM put it 85% and 72% of the way up their gaps, and differ by 13% of the gap. Levels that aren't settled in r²SCAN are left out of this comparison, and the functionals may differ more on those. These results aren't independent: each hybrid starts from r²SCAN's structures and spins and tries no other charge, and r²SCAN takes HSE06's band edges.", "The remaining notes are on the crystal's structure and ground state.", "Another structure of this formula, one from the Materials Project in space group P4mm, lies 10 meV per atom below the crystal."]}, "run_times": {"this_property": ["Our DFT code, r²SCAN DFPT permittivity and Born charges with their ground state (10 atoms, 4×4×4 k-mesh, further k-points of its own for the field's response): 16 s on 4 vCPUs (AMD EPYC).", "Our DFT code, RPA@r²SCAN dielectric matrix at one q-point with its ground state (10 atoms, 4 k-points, 1,214 empty bands, 150 eV screening cutoff): 10 s on 16 vCPUs (AMD EPYC).", "Our DFT code, DD-RSH-CAM single point (10 atoms, 50 k-points): 21 s on 16 vCPUs (AMD EPYC).", "Our DFT code, DD-RSH-CAM's screened stand-in single point with band energies (10 atoms, 50 k-points, bands at 3 k-points): 44 s on 16 vCPUs (AMD EPYC).", "Our DFT code, r²SCAN single point (10 atoms, 4×4×4 k-mesh): 6 s on 4 vCPUs (AMD EPYC).", "Our DFT code, HSE06 single point with band energies (10 atoms, 50 k-points, bands at 3 k-points): 34 s on 16 vCPUs (AMD EPYC).", "Our DFT code, r²SCAN single point with band energies (10 atoms, 5×5×5 k-mesh, bands at 4 k-points): 7 s on 4 vCPUs (AMD EPYC).", "Our DFT code, r²SCAN DFPT Γ-point phonons, permittivity and Born charges with their ground state (10 atoms, 4×4×4 k-mesh, further k-points of its own for the field's response): 17 s on 16 vCPUs (AMD EPYC).", "Our DFT code, r²SCAN DFPT Γ-point phonons with their ground state (10 atoms, 320 k-points): 36 s on 16 vCPUs (AMD EPYC).", "pydefect, finite-size charge corrections, 35 runs: 2 to 4 s each on 4 vCPUs, summing to 1.8 min.", "Its runs, timed or not, include those on the perfect crystal, and the semilocal search for the defect's structures."]}}